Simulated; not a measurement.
{"formula": "La2RhZn4Ga3", "space_group": "P-4m2", "property": "orbital make-up of the electronic states", "method": {"name": "r²SCAN, with Löwdin's projections of the states", "program": "our DFT code", "known_error": "In our tests on 61 crystals, our DFT code and VASP agreed within 0.05 eV on a centre and 1 point on a share nine times in ten, but another choice of orbitals often changes a share by 10 to 60% of itself, and typically moves a centre by 0.1 eV, or by 0.3 for an early metal's d and 0.7 for a metal's p."}, "notes": ["Our DFT code projects the states on free atoms' orbitals, made orthogonal by Löwdin's method, and our own script averages over energy, so counts and shares are approximate.", "A shell's centre is the mean energy of the middle 80% of its filled states, over all its element's atoms, and its marks are the means around their 10% and 90% points. Its count includes its share of the bonds, so a formally empty shell has one too.", "In our tests against measurement (in arXiv:1505.05245 and arXiv:2007.11150), r²SCAN put the d states of Zn and Cd 1.6 to 3.2 eV too high.", "Energies are from the Fermi level, and states are counted down to −12 eV, or −17 for La 5d, Zn 3d, Ga 4s and Ga 4p. A shell may have gaps between its marks, so its centre is a mean and needn't be a level. Weight in a distant band can pull a mark far out, and the centre too.", "Densities of states are of both spins, and are converged to about 5%, except beside narrow peaks and in dips. Those at the Fermi level are averaged over about 0.1 eV, so beside a steep edge they take in its tail.", "The rest of the states lies in shells that aren't named, such as most elements' outer s, or in no orbital, as between the atoms. Most metals' empty p shells aren't projected on, so their neighbours' counts and shares take in part of that weight.", "The d shell of La is wide enough to take in part of the neighbours' states, so its weight in the filled states and at the Fermi level can be too high.", "The f shell of La is empty in the free atom, so its count is mixed in from other states, and its weight in the filled states and at the Fermi level depends much on the projection."], "values": {"filled_shells": {"La 5d": {"electrons_per_atom": 2.3, "centre_eV": -2.32, "lower_mark_eV": -6.8, "upper_mark_eV": -0.3}, "La 4f": {"electrons_per_atom": 0.2, "centre_eV": -1.53, "lower_mark_eV": -4.8, "upper_mark_eV": -0.2}, "Rh 4d": {"electrons_per_atom": 8.6, "centre_eV": -2.01, "lower_mark_eV": -3.8, "upper_mark_eV": -0.8}, "Zn 3d": {"electrons_per_atom": 9.9, "centre_eV": -7.39, "lower_mark_eV": -7.7, "upper_mark_eV": -7.1}, "Ga 4s": {"electrons_per_atom": 1.4, "centre_eV": -6.54, "lower_mark_eV": -8.7, "upper_mark_eV": -2.4}, "Ga 4p": {"electrons_per_atom": 2.9, "centre_eV": -2.44, "lower_mark_eV": -6.2, "upper_mark_eV": -0.5}}, "states_at_the_fermi_level_per_eV_per_atom": 0.39, "mean_states_per_eV_per_atom_in_ranges_from_the_fermi_level": {"−1.5 to 0 eV": 0.64, "−0.3 to 0 eV": 0.46, "0 to 0.3 eV": 0.39, "0 to 1.5 eV": 0.4}, "shares_at_the_fermi_level_percent": {"La 5d": 32, "Ga 4p": 29, "Rh 4d": 18, "La 4f": 4, "Ga 4s": 3, "Zn 3d": 1, "the rest": 12}, "states_at_the_fermi_level_per_eV_per_atom_of_its_element": {"La 5d": 0.64, "La 4f": 0.085, "Rh 4d": 0.71, "Zn 3d": 0.014, "Ga 4s": 0.037, "Ga 4p": 0.39}}, "structure": {"cell": {"a": 4.328, "c": 10.267}, "sites": [["La", "2g", 0, 0.5, 0.2433], ["Rh", "1a", 0, 0, 0], ["Zn", "1c", 0.5, 0.5, 0.5], ["Zn", "1d", 0, 0, 0.5], ["Zn", "2g", 0, 0.5, 0.8747], ["Ga", "1b", 0.5, 0.5, 0], ["Ga", "2g", 0, 0.5, 0.6334]], "relaxed_in": "r²SCAN", "starting_structure": "a calculated one from the Alexandria database"}, "ground_state": {"method": "r²SCAN", "program": "our DFT code", "energy_above_hull_meV_per_atom": 78, "magnetic_order": "none"}, "notes_on_the_results": {"notes": ["Within 1.5 eV of the Fermi level the density of states, per eV and atom and averaged over about 0.1 eV, is highest (0.86) at −1.40 eV. It stays above half of that from −1.93 to −0.12 eV, which reaches beyond those 1.5 eV. Within 1.5 eV of the Fermi level it is lowest (0.29) at the upper end of that range."]}, "run_times": {"this_property": ["Our DFT code, r²SCAN single point with density of states (10 atoms, 256 k-points, 1,575-point k-mesh for the density of states): 29 s on 16 vCPUs (AMD EPYC)."]}}